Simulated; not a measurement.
{"formula": "ZrPd3In2", "space_group": "P4/mmm", "property": "relaxed structure and formation energy", "method": {"name": "r²SCAN", "program": "dft", "known_error": "On alloys and other crystals with few anions or none in our tests, it missed measured formation enthalpies by 0.05 eV per atom and volumes by 1.5% on average. Its competing phases and elements may have used any of our builds. Put on one zero, their energies agreed within 0.13 meV per atom in nine of ten, but about one magnetic run in fifty ended in another state."}, "notes": ["A learned potential took the relaxation's first steps, and DFT finished it. No distortion of lower symmetry was looked for, except any that an order of spins or orbitals brings, so the crystal may be unstable against one.", "The hull is built from a list of measured and predicted phases of these elements, in the same method. Most of those were relaxed by a learned potential and then loosely by DFT, which in a few left the potential's cell as it was.", "In our tests the cohesive energies of 22 transition metals missed by 0.4 eV per atom on average, and a compound carries its elements' errors in proportion.", "The states at the Fermi level are averaged over about 0.1 eV.", "A label such as Pd1 counts that element's sites, in the structure's order.", "The formation energy is relative to ω-Zr (lower in r²SCAN than its usual form), fcc Pd (ferromagnetic in r²SCAN, unlike the real metal; the moments lower that metal by about 10 meV per Pd atom) and tetragonal In."], "caution": "Some of these results are doubtful; see the notes after them.", "structure": {"cell": {"a": 3.396, "c": 9.399}, "sites": [["Zr", "1a", 0, 0, 0], ["Pd", "1d", 0.5, 0.5, 0.5], ["Pd", "2h", 0.5, 0.5, 0.1564], ["In", "2g", 0, 0, 0.3346]], "relaxed_in": "r²SCAN", "before_relaxation": {"source": "a calculated one from the Alexandria database", "space_group": "P4/mmm", "cell": {"a": 3.419, "c": 9.515}, "sites": [["Zr", "1a", 0, 0, 0], ["Pd", "1d", 0.5, 0.5, 0.5], ["Pd", "2h", 0.5, 0.5, 0.1555], ["In", "2g", 0, 0, 0.3331]]}}, "values": {"formation_energy_eV_per_atom": -0.619, "energy_above_hull_meV_per_atom": 80, "cohesive_energy_eV_per_atom": 4.42, "band_gap_eV": 0.0, "states_at_fermi_level_per_eV_per_atom": 0.27, "unenhanced_sommerfeld_coefficient_mJ_per_K2_per_mol_of_atoms": 0.64, "density_g_per_cm3": 9.8, "volume_Å3_per_atom": 18.07, "magnetic_order": "none", "dimensions_of_bonding": 3, "is_polar": false, "nearest_neighbours_Å": {"Zr–Pd": 2.82, "Pd–In": 2.86}, "neighbours": {"Zr": "8 Pd at 2.82 Å, 2 In at 3.14 Å and 4 Zr at 3.40 Å", "Pd1": "8 In at 2.86 Å and 2 Pd at 3.23 Å", "Pd2": "4 Zr at 2.82 Å, 4 In at 2.93 Å and 2 Pd at 2.94 and 3.23 Å", "In": "8 Pd (4 at 2.86 and 4 at 2.93 Å), 5 In (1 at 3.11 and 4 at 3.40 Å) and 1 Zr at 3.14 Å"}, "lowest_mixture_of_other_formulas": [{"formula": "Pd2ZrIn", "space_group": "Fm-3m", "share_of_atoms": 0.533, "formation_energy_eV_per_atom": -0.752, "structure_is_from": "the Materials Project"}, {"formula": "Pd2In3", "space_group": "P-3m1", "share_of_atoms": 0.333, "formation_energy_eV_per_atom": -0.556, "structure_is_from": "the Materials Project"}, {"formula": "ZrPd3", "space_group": "P6_3/mmc", "share_of_atoms": 0.133, "formation_energy_eV_per_atom": -0.847, "structure_is_from": "the Materials Project"}], "energy_above_that_mixture_meV_per_atom": 80}, "notes_on_the_results": {"notes": ["Another structure of this formula, one from Alexandria in space group P-3m1, lies 58 meV per atom below the crystal. That structure has a formation energy of −0.677 eV per atom and 17.7 Å³ per atom, and is listed with 12 atoms in its primitive cell. On its own mesh of k-points, that structure's gap is zero in r²SCAN.", "No lower state came from starting with parallel or opposed spins.", "Its electrons could fill whole bands, but these overlap the next by at least 1.88 eV."]}, "run_times": {"relaxation_and_ground_state": ["The learned potential PET-MAD, first guess at the structure, which DFT may not use (6 atoms): 18 s on 4 vCPUs (AMD EPYC).", "r²SCAN single point, 10 runs: from 8 s (6 atoms, 288 k-points, light settings) to 30 s (12 atoms, 144 k-points, spin-polarised, light settings) on 4 vCPUs (Intel Xeon), summing to 3.0 min.", "r²SCAN relaxation (6 atoms, 384 k-points, 6 steps): 14 s on 4 vCPUs (Intel Xeon).", "r²SCAN single point with band energies (6 atoms, 384 k-points, bands at 205 k-points): 25 s on 4 vCPUs (Intel Xeon).", "Together these used 16 vCPU-minutes."]}}